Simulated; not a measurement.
{"subject": "Diffusion of one Mo adatom on one layer of pseudomorphic W on Mo(110)", "series": ["Adatoms on one layer of pseudomorphic W on Mo(110), in which the adatom changes", "Mo adatoms on Mo(110), with a pseudomorphic cap beneath them, in which the cap changes"], "substrate": "The cell has Mo₄₈W₁₆ and one adatom, in 10.89 × 10.89 Å at 109°, and is 22.2 Å high. It was cut from the bcc crystal (a = 3.143 Å in r²SCAN+rVV10), with close-packed rows along x, and its lowest 32 atoms are held. The added element's arrangement is a chosen model, begun on the sites that continue the metal's own stacking, and wasn't compared with others, such as mixed, clustered or misfitted ones. The clean slab was relaxed in each semilocal method, also from one random shake, which found nothing lower by over 0.02 eV. No other reconstruction was tried, whatever the real face does.", "method": {"r²SCAN+rVV10": "Plane-wave PAW in the DFT code, with a cutoff of 450 eV (the middle of a smooth one), 3 × 3 k-points centred on Γ, Gaussian smearing of 0.15 eV extrapolated to zero, and a dipole correction. Sites and saddles were run without spin, unless a test of each found a lower magnetic state. Each site and saddle is converged to 0.03 eV/Å on DFT's own forces, and each saddle's DFT curvature along its path is negative or nearly zero, unless a doubt says otherwise. Forces had an SCF tolerance of 1e-6 eV an atom, which is looser than the default. Each energy had the default, and the program's search for lower electronic states.", "PBEsol": "Converged in the same way at its own lattice constant (-0.4%), with a cutoff of 420 eV. Its points began at r²SCAN+rVV10's, and it had no search of its own for other sites or paths.", "RPBE": "Converged in the same way at its own lattice constant (+1.0%), with a cutoff of 420 eV. Its points began at r²SCAN+rVV10's, and it had no search of its own for other sites or paths.", "search": "The learned potential PET-MAD-S v1.6.0 and then PET-OMat-S v1.0.0, corrected to this case's 9 r²SCAN+rVV10 points, proposed the structures. From 6 unlike places it found 1 site and traced 2 paths between sites, and 2 exchanges with one surface atom, of which DFT followed the lowest if it came within about 0.6 eV of the hops. Every energy here is DFT's, but which sites a saddle joins, and the stability of each point in other directions, rest on that corrected potential. An exchange that DFT didn't follow can still end far below the adatom's lowest site.", "left_out": "The energies have no zero-point or thermal part, and no spin–orbit coupling. The cell is neutral, and the surface has no defects but those named."}, "known_errors": ["No measurement on a strained, capped, alloyed or partly covered metal was compared. Against 87 measured barriers on flat faces, mostly of metals, r²SCAN+rVV10's median error is 26% (0.08 eV), more often too high than too low, which misses our mark of 20%. Between cases that share an adatom or a substrate and differ by over 0.1 eV, it has the right order in 169 of 186 pairs, with a mean error of 47% of the mean difference. The measurements have errors too, and those of different laboratories sometimes differ severalfold. On the 67 that all three have, the median errors are 25% in r²SCAN+rVV10, 26% in PBEsol and 19% in RPBE.", "Against 26 measured adsorption energies of metal atoms, nearly all on metals, r²SCAN+rVV10's median error is 26% (0.53 eV; always guessing the measured median gives 15%), and it binds too strongly in 21. That misses our mark of 10%.", "A harder search from other starts, begun on another potential, was made for 24 random cases of this sort. It changed none of 31 barriers by over 0.03 eV, and 2 more had a value in only one of the searches. Rearranged structures are only met by chance, and it met one over 0.1 eV below the usual search's lowest in 1 of those cases. In one its lowest site was 1.6 eV (20%) higher.", "In 15 random cases on flat metals, two more layers with a finer k-mesh and more vacuum changed barriers by a mean of 0.01 eV (2% of their mean size) and at most 0.03 eV, and adsorption energies by a mean of 0.04 eV (1% or less of their mean size) and at most 0.14 eV. In 1 case the larger cell gave no barrier. In one more the two cells' lowest sites were unlike structures, 2.8 eV apart.", "In 11 random cases on flat metals, a wider cell changed barriers by a mean of 0.01 eV (3% of their mean size) and at most 0.07 eV, and adsorption energies by a mean of 0.04 eV (1% of their mean size) and at most 0.11 eV. In one more the two cells' lowest sites were unlike structures, 1.1 eV apart."], "meanings": "An adsorption energy is from the clean slab and the free atom, and is negative where the atom binds. A barrier for hopping is the highest saddle on the lowest route that was found from the adatom's lowest site to a copy of it, less that site's energy. A structure counts as rearranged, and not as a site, if an atom of the slab has left its place, or if the adatom lies over 2 Å below where it would touch the slab from above (by covalent radii).", "energies_eV": {"barrier for hopping, in the easiest direction": {"r²SCAN+rVV10": 0.771, "PBEsol": 0.772, "RPBE": 0.738}, "adsorption energy": {"r²SCAN+rVV10": -5.271, "PBEsol": -6.215, "RPBE": -5.058}}, "agreement_between_methods": ["The barrier for hopping spans 0.034 eV among these 3 methods, or 4% of their mean size.", "The adsorption energy spans 1.157 eV among these 3 methods, or 21% of their mean size.", "They agree on the sign of each energy that more than one of them gives."], "rates_per_second": {"about": "At 25, 100, 250 and 400 °C, for crossing one copy of that saddle from the site that its barrier counts from, by transition-state theory with no tunnelling or recrossing. Every method takes r²SCAN+rVV10's prefactors, which treat the adatom alone, on a held slab, as a quantum harmonic oscillator. The prefactors haven't been checked against measurements, and an error of 0.1 eV in a barrier changes a rate 49-fold at 25 °C and 5.6-fold at 400 °C.", "hopping, in the easiest direction": {"prefactor": "2.0e12, 2.0e12, 1.9e12, 1.9e12 (from vibrations of 1.9, 4.5 and 7.5 THz at the site, and 4.3 and 7.6 THz across the saddle)", "r²SCAN+rVV10": "1.8e-1, 7.5e1, 7.3e4, 3.3e6", "PBEsol": "1.7e-1, 7.3e1, 7.1e4, 3.2e6", "RPBE": "6.6e-1, 2.1e2, 1.5e5, 5.8e6", "fastest_over_slowest": "3.8, 2.9, 2.1, 1.8"}}, "routes_in_r²SCAN+rVV10": {"barrier for hopping, in the easiest direction": "Routes of this height span the whole plane. On the corrected potential one of them has 1 move, of 2.7 Å, and advances by (0.9, -2.6) Å."}, "sites_and_saddles_in_r²SCAN+rVV10": {"lowest site": {"place": "a long bridge (the lattice's own site)", "nearest_neighbours_A": "2 W at 2.45, 2 W at 2.78", "height_over_the_clean_slab's_outermost_atom_A": 1.84, "most_displaced_atom_of_the_slab": "W, by 0.11 Å", "adatom's_Bader_charge_e": -0.08, "adatom's_Hirshfeld_moment_muB": 0.0, "change_in_the_work_function_eV": -0.56, "atoms_around_the_adatom_A": "Mo 0.00 0.00 0.00; W 0.93 1.32 -1.83; W -0.93 -1.32 -1.83; W -1.77 1.25 -1.73; W 1.78 -1.26 -1.73; Mo 0.00 0.00 -4.02"}, "saddle of the hop": {"energy_over_the_lowest_site_eV": 0.771, "place": "a short bridge", "nearest_neighbours_A": "2 W at 2.38", "height_over_the_clean_slab's_outermost_atom_A": 1.88, "most_displaced_atom_of_the_slab": "W, by 0.09 Å", "adatom's_Bader_charge_e": -0.01, "adatom's_Hirshfeld_moment_muB": 0.0, "change_in_the_work_function_eV": -0.53, "adatom's_rough_share_of_the_motion_along_the_path": 0.95, "atoms_around_the_adatom_A": "Mo 0.00 0.00 0.00; W -1.44 -0.03 -1.90; W 1.44 0.03 -1.90; W 0.44 2.52 -1.80; W -0.44 -2.52 -1.80; W -2.28 2.55 -1.83; W 2.28 -2.56 -1.83"}}, "clean_surface": {"work_function_eV": {"r²SCAN+rVV10": 5.04, "PBEsol": 4.97, "RPBE": 4.73}, "top_layer's_d_band_centre_from_the_Fermi_level_eV": {"r²SCAN+rVV10": {"W": -0.01}}}, "free_atom": {"moment_muB": {"r²SCAN+rVV10": 6.0, "PBEsol": 6.0, "RPBE": 6.0}}, "run_times": ["r²SCAN+rVV10 relaxation of a bulk metal in the DFT code (1 atoms): 9 s on 8 vCPUs (AMD EPYC).", "r²SCAN+rVV10 relaxation of a clean slab (64 atoms): 422 s on 16 vCPUs (AMD EPYC).", "search for sites and paths on the learned potential PET-MAD-S v1.6.0 (65 atoms): 129 s on 8 vCPUs (AMD EPYC).", "r²SCAN+rVV10 single points that steer the search in the DFT code, 2 runs (65 atoms): 71 to 218 s each on 16 vCPUs (AMD EPYC).", "search for sites and paths on the learned potential PET-OMat-S v1.0.0, corrected to the DFT points so far, 4 runs (65 atoms): 52 to 113 s each on 8 vCPUs (AMD EPYC, Intel Xeon).", "r²SCAN+rVV10 points that settle a minimum, and its search for lower states, in the DFT code (65 atoms): 422 s on 16 vCPUs (AMD EPYC).", "r²SCAN+rVV10 points that settle a saddle, and its search for lower states, in the DFT code (65 atoms): 430 s on 16 vCPUs (AMD EPYC).", "r²SCAN+rVV10 single point of a clean slab, with the search for lower states, in the DFT code (64 atoms): 433 s on 16 vCPUs (AMD EPYC).", "r²SCAN+rVV10 states of a free atom in the DFT code (1 atoms): 25 s on 8 vCPUs (AMD EPYC).", "r²SCAN+rVV10 single points for the adatom's vibrations in the DFT code, 2 runs (65 atoms): 161 to 170 s each on 16 vCPUs (AMD EPYC).", "PBEsol relaxation of a bulk metal in the DFT code (1 atoms): 7 s on 8 vCPUs (AMD EPYC).", "PBEsol relaxation of a clean slab, 2 runs (64 atoms): 20 to 194 s each on 16 vCPUs (AMD EPYC).", "PBEsol single point of a clean slab, with the search for lower states, in the DFT code (64 atoms): 233 s on 16 vCPUs (AMD EPYC).", "PBEsol states of a free atom in the DFT code (1 atoms): 10 s on 8 vCPUs (AMD EPYC).", "PBEsol points that settle a minimum, and its search for lower states, in the DFT code (65 atoms): 262 s on 16 vCPUs (AMD EPYC).", "PBEsol points that settle a saddle, and its search for lower states, in the DFT code (65 atoms): 203 s on 16 vCPUs (AMD EPYC).", "RPBE relaxation of a bulk metal in the DFT code (1 atoms): 7 s on 8 vCPUs (AMD EPYC).", "RPBE relaxation of a clean slab, 2 runs (64 atoms): 21 to 224 s each on 16 vCPUs (AMD EPYC).", "RPBE single point of a clean slab, with the search for lower states, in the DFT code (64 atoms): 194 s on 16 vCPUs (AMD EPYC).", "RPBE states of a free atom in the DFT code (1 atoms): 9 s on 8 vCPUs (AMD EPYC).", "RPBE points that settle a minimum, and its search for lower states, in the DFT code (65 atoms): 228 s on 16 vCPUs (AMD EPYC).", "RPBE points that settle a saddle, and its search for lower states, in the DFT code (65 atoms): 270 s on 16 vCPUs (AMD EPYC)."]}